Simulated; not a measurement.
{"formula": "BaNiF6", "space_group": "R-3m", "property": "electric field gradients and quadrupole couplings", "method": {"name": "r²SCAN+U (U = 2.4 eV on Ni)", "program": "our DFT code", "known_error": "In our tests on 74 crystals, none a known magnet or with a U, 83 quadrupole couplings lay typically 10% from the measured ones, but small ones can be far off, and in four salts with nearly degenerate d orbitals Fe's Mössbauer splittings were mostly 1.6 to 3 times too large."}, "notes": ["The gradients are for atoms at rest. Vzz is the tensor's principal value of largest size. A coupling is the size of eQVzz/h, for the isotope's tabulated quadrupole moment Q (Stone, IAEA, INDC(NDS)-0833, 2021).", "The gradient at Ni is less sure than the known error says. In our repeats of gradients over 0.3 × 10²¹ V/m² that passed our other checks, our DFT code's and VASP's sizes differed by over a quarter at 17 of 48 sites of Ni and 12 of 44 of Ir, against 4% of all others.", "The remaining notes are on the crystal's structure and ground state.", "A crystal with this formula and space group has been made, but this one began from another, predicted structure, and needn't have the same arrangement of atoms.", "In a compound of low-spin Fe, Co or Ni without moments, the gap in r²SCAN+U can be too wide as well as too narrow."], "caution": "The crystal's structure or ground state is in some doubt; see the notes after the results.", "structure": {"cell": {"a": 5.173, "c": 14.16}, "sites": [["Ba", "3a", 0, 0, 0], ["Ni", "3b", 0, 0, 0.5], ["F", "18h", 0.1602, 0.8398, 0.427]], "relaxed_in": "r²SCAN+U (U = 2.4 eV on Ni)", "starting_structure": "a calculated one from the Alexandria database"}, "values": {"sites": {"Ba": {"Vzz_1e21_V_per_m2": 9.88, "asymmetry": 0.0, "Vzz_axis": "along c", "isotope": "137Ba", "quadrupole_coupling_size_MHz": 56.4, "highest_NQR_line_MHz": 28.2}, "Ni": {"Vzz_1e21_V_per_m2": 0.183, "asymmetry": 0.0, "isotope": "61Ni", "quadrupole_coupling_size_MHz": 0.718, "highest_NQR_line_MHz": 0.359}, "F": {"Vzz_1e21_V_per_m2": 20.7, "asymmetry": 0.15}}}, "ground_state": {"method": "r²SCAN+U", "program": "our DFT code", "energy_above_hull_meV_per_atom": 27, "magnetic_order": "none"}, "notes_on_the_results": {"notes": ["The remaining notes are on the crystal's structure and ground state.", "The crystal lies 27 meV per atom above another structure of this formula, one from the Materials Project in space group R-3m too but with its atoms arranged differently."]}, "run_times": {"this_property": ["Our DFT code, r²SCAN+U single point with electric field gradients (8 atoms, 7×7×7 k-mesh): 8 s on 4 vCPUs (Intel Xeon)."]}}